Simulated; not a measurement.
{"formula": "Ti2Pd3", "space_group": "C2/m", "property": "magnetic ground state among collinear orders", "method": {"name": "r²SCAN", "program": "dft", "known_error": "On metals with no moment on V to Ni or in an f shell in our tests, it told rightly whether a magnet has a net moment or is an antiferromagnet in 4 of 7, gave moments to 7 of 18 that have no magnetic order, and made weak magnets' moments several times too large. Its competing phases and elements may have used any of our builds. Put on one zero, their energies agreed within 0.13 meV per atom in nine of ten, but about one magnetic run in fifty ended in another state."}, "notes": ["The moments are spins alone, and a site's is that within a sphere whose radius is about 0.4 of its atom's shortest bond.", "The polarisation is averaged over about 0.1 eV."], "caution": "Some of these results are doubtful; see the notes after them.", "values": {"magnetic_order": "ferromagnetic", "kind_of_order_is_decided_in_this_method": false, "net_moment_μB_per_formula_unit": 1.26, "magnetisation_T": 0.19, "site_moments_μB": {"Ti": 0.48}, "spin_polarisation_at_fermi_level_percent": 31, "list_of_orders": [{"order": "parallel spins", "energy_meV_per_magnetic_atom": 0}, {"order": "spins opposed in none of the Ti–Ti pairs at 3.03 Å, all at 3.60 Å and all at 4.62 Å", "energy_meV_per_magnetic_atom": 1.1}, {"order": "spins opposed in half of the Ti–Ti pairs at 3.03 Å, none at 3.60 Å and half at 4.62 Å (0.4 μB on Ti)", "energy_meV_per_magnetic_atom": 10.9}, {"order": "spins opposed in half of the Ti–Ti pairs at 3.03 Å, all at 3.60 Å and half at 4.62 Å", "energy_meV_per_magnetic_atom": 11.0}]}, "structure": {"cell": {"a": 8.787, "b": 3.88, "c": 6.121, "beta": 132.84}, "sites": [["Ti", "4i", 0.4263, 0, 0.2124], ["Pd", "2a", 0, 0, 0], ["Pd", "4i", 0.1988, 0, 0.6125]], "relaxed_in": "r²SCAN", "starting_structure": "a calculated one from the Alexandria database"}, "ground_state": {"method": "r²SCAN", "program": "dft", "energy_above_hull_meV_per_atom": 34}, "notes_on_the_results": {"notes": ["By their coarse meshes of k-points, the list's energies can be several meV off.", "The crystal lies 34 meV per atom above another structure of this formula, a measured one (COD 1522188) in space group Cmcm.", "The magnetic order is undecided, since the lowest states are too close to rank with confidence. One of them has opposed spins and no net moment, and the values are for another. DFT often gives a metal weak moments that the real one lacks, so this one's may not be real.", "This is the lowest state found from 14 collinear starts. The list's distances and energies, per Ti, are from rougher runs with fewer k-points, on the structure relaxed from parallel spins. With the two compared states relaxed and with the full k-points, the best other state lies 0.3 meV per Ti higher. The list leaves out further states, from +14.7 up."]}}